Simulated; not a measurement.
{"formula": "CsFeP2O7", "space_group": "P2_1/c", "property": "band gap", "method": {"name": "HSE06, without phonons or spin–orbit coupling", "program": "dft", "known_error": "In our tests on 44 magnetic insulators of 3d metals, HSE06 missed the measured gap, mostly an edge of absorption, by 0.7 eV on average, and was usually too wide."}, "notes": ["Excitations within a partly filled d shell can absorb light far below this gap.", "Coordinates of k are in the reciprocal axes of the conventional cell.", "The remaining notes are on the crystal's structure and ground state.", "r²SCAN+U can choose the wrong magnetic order, or give one to a crystal that really has none."], "structure": {"cell": {"a": 7.712, "b": 9.997, "c": 8.43, "beta": 104.81}, "sites": [["Cs", "4e", 0.1961, 0.2049, 0.0389], ["Fe", "4e", 0.2402, 0.6008, 0.2585], ["P", "4e", 0.1317, 0.5925, 0.8341], ["P", "4e", 0.4234, 0.6258, 0.6815], ["O", "4e", 0.0117, 0.5005, 0.2651], ["O", "4e", 0.0941, 0.7349, 0.77], ["O", "4e", 0.1584, 0.5805, 0.0164], ["O", "4e", 0.3178, 0.5465, 0.7963], ["O", "4e", 0.3183, 0.6007, 0.5068], ["O", "4e", 0.3893, 0.0665, 0.7732], ["O", "4e", 0.433, 0.7273, 0.2322]], "relaxed_in": "r²SCAN+U (U = 2.5 eV on Fe)", "starting_structure": "a measured one from the Crystallography Open Database"}, "values": {"band_gap_eV": 3.95, "gap_type": "direct", "valence_top_at": "zone-boundary point k = (0.5, 0, 0)", "conduction_bottom_at": "zone-boundary point k = (0.5, 0, 0)", "least_direct_gap_eV": 3.95, "sizes_of_the_largest_moments_within_atomic_spheres_μB": {"Fe": 4.12}}, "ground_state": {"method": "r²SCAN+U", "program": "dft", "energy_above_hull_meV_per_atom": 0, "band_gap_eV": 2.79, "magnetic_order": "antiferromagnetic"}, "notes_on_the_results": {"notes": ["The conduction bands are as low at the zone-boundary point k = (0, 0.5, 0), to within 0.01 eV."]}, "run_times": {"this_property": ["HSE06 single point with band energies (44 atoms, 20 k-points, bands at 7 k-points, spin-polarised): 1.7 min on 32 vCPUs (AMD EPYC)."]}}